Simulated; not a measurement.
{"formula": "GdNi12B6", "space_group": "R-3m", "property": "orbital make-up of the electronic states", "method": {"name": "r²SCAN, with Löwdin's projections of the states", "program": "our DFT code", "known_error": "In our tests on 61 crystals, our DFT code and VASP agreed within 0.05 eV on a centre and 1 point on a share nine times in ten, but another choice of orbitals often changes a share by 10 to 60% of itself, and typically moves a centre by 0.1 eV, or by 0.3 for an early metal's d and 0.7 for a metal's p."}, "notes": ["Our DFT code projects the states on free atoms' orbitals, made orthogonal by Löwdin's method, and our own script averages over energy, so counts and shares are approximate.", "A shell's centre is the mean energy of the middle 80% of its filled states, over all its element's atoms, and its marks are the means around their 10% and 90% points. Its count includes its share of the bonds, so a formally empty shell has one too.", "r²SCAN puts Gd's filled 4f states about 3 eV too high, and its empty ones too low.", "Energies are from the Fermi level, and states are counted down to −12 eV, or −17 for Gd 5d and B 2p. A shell may have gaps between its marks, so its centre is a mean and needn't be a level. Weight in a distant band can pull a mark far out, and the centre too.", "Densities of states are of both spins, and are converged to about 5%, except beside narrow peaks and in dips. Those at the Fermi level are averaged over about 0.1 eV, so beside a steep edge they take in its tail.", "The rest of the states lies in shells that aren't named, such as most elements' outer s, or in no orbital, as between the atoms. Most metals' empty p shells aren't projected on, so their neighbours' counts and shares take in part of that weight.", "The d shell of Gd is wide enough to take in part of the neighbours' states, so its weight in the filled states and at the Fermi level can be too high.", "These states are calculated without spin–orbit coupling, which would split Gd 4f.", "The remaining notes are on the crystal's structure and ground state.", "r²SCAN can choose the wrong magnetic order in a metal."], "caution": "The crystal's structure or ground state is in some doubt; see the notes after the results.", "values": {"filled_shells": {"Gd 5d": {"electrons_per_atom": 2.0, "centre_eV": -3.24, "lower_mark_eV": -7.9, "upper_mark_eV": -0.7}, "Gd 4f": {"electrons_per_atom": 7.1, "centre_eV": -5.51, "lower_mark_eV": -5.6, "upper_mark_eV": -5.4}, "Ni 3d": {"electrons_per_atom": 8.8, "centre_eV": -2.52, "lower_mark_eV": -4.8, "upper_mark_eV": -0.9}, "B 2p": {"electrons_per_atom": 2.7, "centre_eV": -4.69, "lower_mark_eV": -7.2, "upper_mark_eV": -2.0}}, "states_at_the_fermi_level_per_eV_per_atom": 0.47, "mean_states_per_eV_per_atom_in_ranges_from_the_fermi_level": {"−1.5 to 0 eV": 0.96, "−0.3 to 0 eV": 0.49, "0 to 0.3 eV": 0.49, "0 to 1.5 eV": 0.45}, "shares_at_the_fermi_level_percent": {"Ni 3d": 68, "B 2p": 18, "Gd 5d": 4, "the rest": 9}, "states_at_the_fermi_level_per_eV_per_atom_of_its_element": {"Gd 5d": 0.4, "Gd 4f": 0.031, "Ni 3d": 0.51, "B 2p": 0.28}}, "structure": {"cell": {"a": 9.431, "c": 7.324}, "sites": [["Gd", "3a", 0, 0, 0], ["Ni", "18g", 0.3692, 0, 0.5], ["Ni", "18h", 0.0891, 0.9109, 0.3657], ["B", "18h", 0.1447, 0.8553, 0.621]], "relaxed_in": "r²SCAN", "starting_structure": "a calculated one from the Materials Project"}, "ground_state": {"method": "r²SCAN", "program": "our DFT code", "energy_above_hull_meV_per_atom": 0, "magnetic_order": "antiferromagnetic", "kind_of_order_is_decided_in_this_method": false}, "notes_on_the_results": {"notes": ["Within 1.5 eV of the Fermi level the density of states, per eV and atom and averaged over about 0.1 eV, is highest (1.72) at the lower end of that range. Within 1.5 eV of the Fermi level it is lowest (0.30) at +1.20 eV.", "The remaining notes are on the crystal's structure and ground state.", "The magnetic order is undecided, since the lowest states are too close to rank with confidence."]}, "run_times": {"this_property": ["Our DFT code, r²SCAN single point with density of states (38 atoms, 5×5×5 k-mesh, 9×9×9 k-mesh for the density of states, spin-polarised): 2.1 min on 16 vCPUs (AMD EPYC)."]}}